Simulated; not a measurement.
{"material": "amorphous SiO₂/largely crystalline HfO₂ with an oxide layer of 75% Gd and 25% Sr", "family": "dipole layers between amorphous silica and largely crystalline hafnia", "design": {"dopant": "Sr", "codopant": "Gd", "share": 75}, "added_cations_1e14_per_cm2": {"Gd": 5.44, "Sr": 1.81}, "method": "Learned potentials made this structure. NEP89 quenched the two films, and PET-MAD relaxed them, and then, with every mass set to 25 u, melted the middle of the stack at 5000 K, held it at 3200 K for 4.5 ps, cooled it to 1400 K in 9 ps and then to 100 K, and relaxed it. r²SCAN in VASP at 420 eV (PAW, Γ point, dipole correction) then relaxed it for up to 12 steps, towards 0.12 eV/Å. Atoms tagged 0 stayed where the potentials put them, and those tagged 2 moved as one body. A threshold shift is the vacuum step of a blank, which is the same stack with a layer of HfO₂, less this stack's. The learned potential is poor for open 4f shells, so it melted Y in place of Gd, and only the DFT relaxation tells the two apart. There Gd is trivalent, with its 4f electrons held in the core, so their levels are left out of the gap. Our DFT code has no PAW file of Eu, Gd or Yb with 4f in the core, so VASP calculated these cells. The undoped ones are our DFT code's.", "check_against_measurements": "This method missed its check: for six elements, differences between mean shifts were 0.32 V off, where 0.25 was allowed and predicting no change gives 0.44. That supports a large change's direction, and not its size. The other quantities are unchecked. Measured with Gd alone, in other stacks: about −0.35 V from a cap of unknown dose, though +0.11 V without the gate's silicon overlayer (Caraveo-Frescas et al., Applied Physics Letters, 2012). Measured with Sr alone, in other stacks: the most negative of five caps of unknown dose (Kirsch et al., Applied Physics Letters, 2008), whose shifts were 0.25 to 0.6 V in size (Sivasubramani et al., VLSI Symposium 2007).", "limits": "There is no silicon channel, gate metal or fixed charge, and the layer was put at the interface by hand. The potentials have no explicit long-range electrostatics. PET-MAD's energies favour large dipoles more than r²SCAN's do, so it probably exaggerates differences between layers. The slab's free faces can set its gap. The melt's height is fixed by an assumed volume for each oxide, which the added thickness mostly repeats.", "note": "This is one small glass. Its step scatters from glass to glass by 0.6 to 1.2 V, depending on the layer, so only the mean of many is a prediction. A state's shares are of its weight inside VASP's PAW spheres, and another division would give other shares.", "zero_of_the_shifts": "The blank only adds HfO₂ to HfO₂, which should shift nothing, yet its vacuum step lies 0.26 ± 0.05 V from that of the stack with no layer, for an unknown cause. So the zero of these shifts is unsure by about that much, and those from the blank were mostly more negative than the measured ones.", "threshold_shift_of_all_cells_V": {"mean": -0.618, "standard_error": 0.074, "cells": 128, "mean_from_the_stack_with_no_layer": -0.353}, "r2SCAN": {"vacuum_step_hafnia_less_silica_eV": -1.176, "slab_gap_eV": 3.424, "highest_filled_state_shares": {"Si": 0.0, "O": 0.91, "Hf": 0.09, "Gd": 0.0, "Sr": 0.0}, "lowest_empty_state_shares": {"Si": 0.0, "O": 0.2, "Hf": 0.79, "Gd": 0.01, "Sr": 0.0}, "threshold_shift_V": 0.016, "largest_force_left_eV_per_angstrom": 0.545, "dopants": {"Gd": {"effective_coordination_number": 5.68, "oxygen_bond_angstrom": 2.3, "share_of_its_oxygens_on_Si": 0.41, "share_of_its_oxygens_on_Hf": 0.7}, "Sr": {"effective_coordination_number": 5.6, "oxygen_bond_angstrom": 2.56, "share_of_its_oxygens_on_Si": 0.42, "share_of_its_oxygens_on_Hf": 0.75}}, "Si_O_Si_bridges": 42, "oxygens_on_one_Si": 12, "O_O_bonds": 0}, "structure_from_the_learned_potentials": {"cell_angstrom": [10.5, 10.5, 30.0], "elements": "Si Si O O Si O Si O Si Si O O O O O O Si O O Si O O Si O O O O O Si O O O O Si O O Si Si O O Si O Si Si O O Si Si O O O O O O Si O O O O O O O Si O O Si O Si Si O O Si O O O O O O Hf O Hf O O O Hf O O O O O O O Hf O O Hf O O O Hf O Hf Hf Hf Hf O Hf O Hf Hf O Hf O O O O O Hf O O Hf Hf O O Hf Hf O O O O O O O O O Hf Hf O O O Hf O Hf Hf Gd Gd O O O O Gd O Sr O O Gd O O O Sr Gd O Gd", "tags": "0101000011100001110111100100111111100110000111000101011000111001111011102221111221112111112212221111212212212112212121122121211112111222112111121111111111111111111", "positions_angstrom": [[4.026, 0.804, 6.336], [8.473, 3.173, 12.069], [7.85, 9.579, 5.49], [8.028, 6.802, 10.025], [6.425, 9.243, 6.247], [7.815, 1.216, 8.703], [9.622, 6.257, 6.165], [5.628, 2.714, 8.983], [4.839, 7.958, 10.97], [2.984, 2.446, 10.926], [1.494, 5.513, 11.798], [0.784, 2.546, 5.645], [5.471, 4.987, 5.696], [0.204, 5.222, 5.464], [9.85, 6.064, 7.784], [3.812, 1.434, 11.862], [6.877, 1.998, 9.778], [1.78, 9.84, 9.625], [6.724, 6.075, 7.757], [6.599, 6.47, 9.311], [0.097, 4.267, 9.888], [3.745, 3.798, 10.47], [0.678, 4.163, 11.38], [9.876, 7.841, 5.818], [8.093, 5.905, 5.655], [3.652, 6.858, 10.715], [2.8, 4.302, 5.584], [1.184, 4.244, 7.657], [7.459, 4.491, 14.367], [6.177, 1.028, 10.849], [1.462, 6.381, 9.35], [2.332, 1.892, 9.569], [7.326, 3.044, 15.066], [4.822, 4.088, 9.267], [5.844, 5.159, 9.903], [3.598, 0.368, 7.869], [8.024, 10.09, 8.613], [2.087, 6.709, 10.81], [5.621, 7.53, 12.269], [4.524, 2.376, 6.18], [1.084, 0.961, 5.948], [5.212, 10.276, 5.863], [9.383, 9.387, 6.059], [8.611, 8.147, 10.784], [9.86, 4.086, 12.273], [0.601, 10.415, 11.968], [1.238, 4.073, 6.046], [2.177, 0.593, 8.658], [4.113, 4.438, 7.837], [5.808, 0.1, 13.262], [6.049, 7.687, 5.849], [5.669, 7.756, 9.589], [2.629, 0.649, 5.467], [7.946, 9.486, 10.117], [5.09, 0.345, 11.847], [6.734, 9.429, 7.85], [9.28, 9.691, 7.665], [1.032, 0.646, 7.536], [7.923, 2.979, 10.557], [1.639, 2.903, 11.795], [10.143, 8.414, 10.313], [10.432, 10.447, 5.366], [4.257, 4.004, 6.279], [4.426, 9.529, 11.133], [7.409, 4.15, 12.774], [0.889, 9.309, 10.883], [1.63, 8.028, 11.636], [0.467, 5.274, 8.677], [2.604, 9.757, 15.96], [8.54, 7.927, 12.393], [2.003, 0.451, 15.104], [6.55, 6.152, 6.162], [5.399, 9.829, 23.822], [7.865, 8.41, 22.479], [2.85, 9.953, 23.935], [4.046, 10.093, 16.653], [8.434, 7.447, 17.508], [0.054, 1.157, 21.928], [0.029, 2.032, 16.627], [10.372, 9.98, 23.978], [9.701, 1.406, 23.625], [1.159, 5.159, 17.312], [0.15, 8.284, 21.968], [3.398, 5.655, 15.791], [9.468, 4.744, 23.492], [9.673, 0.641, 17.98], [9.744, 0.646, 15.259], [6.315, 8.871, 18.612], [5.366, 6.311, 18.436], [10.46, 4.873, 21.756], [2.961, 6.61, 23.863], [7.889, 4.558, 22.308], [4.904, 4.908, 19.796], [0.464, 3.069, 23.772], [8.334, 6.436, 23.953], [6.621, 10.014, 22.252], [9.996, 8.714, 19.011], [1.029, 2.98, 15.112], [8.918, 2.436, 20.171], [2.084, 6.955, 16.464], [5.429, 1.354, 22.016], [8.111, 8.08, 19.371], [4.104, 8.292, 23.373], [1.794, 3.065, 22.246], [9.279, 5.581, 16.868], [2.617, 8.319, 21.959], [1.506, 10.016, 22.329], [1.342, 3.056, 20.317], [4.156, 1.106, 23.626], [8.443, 4.315, 20.254], [3.369, 9.494, 19.55], [9.526, 8.085, 23.53], [0.274, 6.496, 23.834], [5.368, 8.554, 21.522], [2.694, 4.857, 22.018], [9.677, 5.219, 18.989], [5.682, 1.796, 24.634], [4.619, 7.99, 19.529], [1.383, 6.652, 20.148], [8.552, 3.016, 24.334], [6.83, 6.384, 22.435], [1.263, 4.807, 19.337], [7.94, 0.926, 22.904], [4.975, 3.74, 16.846], [4.224, 4.993, 23.527], [5.966, 9.499, 16.708], [8.795, 5.395, 14.756], [8.038, 9.957, 20.386], [5.445, 4.74, 21.875], [3.38, 3.07, 23.696], [1.113, 10.31, 20.244], [7.568, 6.485, 20.491], [9.261, 3.454, 17.064], [5.452, 6.822, 23.809], [2.634, 1.201, 22.104], [1.587, 6.52, 22.264], [5.42, 5.739, 16.446], [6.667, 3.858, 19.451], [5.912, 4.349, 24.314], [1.683, 2.209, 17.679], [9.645, 0.583, 19.967], [6.694, 0.861, 16.598], [1.545, 8.566, 19.243], [6.741, 2.863, 23.394], [9.665, 9.211, 16.641], [6.99, 2.933, 17.288], [7.319, 5.135, 16.945], [1.47, 9.297, 17.197], [2.949, 7.391, 18.191], [4.171, 6.508, 20.698], [6.768, 7.664, 13.943], [6.216, 5.525, 14.537], [2.996, 1.374, 19.458], [7.642, 9.258, 15.351], [2.632, 8.348, 15.143], [2.771, 3.625, 16.453], [8.854, 1.815, 12.837], [3.25, 4.212, 18.99], [5.539, 7.721, 15.857], [10.408, 6.725, 13.443], [0.645, 1.326, 13.596], [0.062, 7.134, 15.907], [7.566, 0.884, 14.46]]}, "structure_after_r2SCAN": {"cell_angstrom": [10.5, 10.5, 30.0], "elements": "Si Si O O Si O Si O Si Si O O O O O O Si O O Si O O Si O O O O O Si O O O O Si O O Si Si O O Si O Si Si O O Si Si O O O O O O Si O O O O O O O Si O O Si O Si Si O O Si O O O O O O Hf O Hf O O O Hf O O O O O O O Hf O O Hf O O O Hf O Hf Hf Hf Hf O Hf O Hf Hf O Hf O O O O O Hf O O Hf Hf O O Hf Hf O O O O O O O O O Hf Hf O O O Hf O Hf Hf Gd Gd O O O O Gd O Sr O O Gd O O O Sr Gd O Gd", "tags": "0101000011100001110111100100111111100110000111000101011000111001111011102221111221112111112212221111212212212112212121122121211112111222112111121111111111111111111", "positions_angstrom": [[4.026, 0.804, 6.336], [8.237, 3.288, 12.051], [7.85, 9.579, 5.49], [7.914, 6.863, 10.054], [6.425, 9.243, 6.247], [7.815, 1.216, 8.703], [9.622, 6.257, 6.165], [5.628, 2.714, 8.983], [4.773, 7.993, 10.883], [2.838, 2.516, 10.878], [1.3, 5.607, 11.856], [0.784, 2.546, 5.645], [5.471, 4.987, 5.696], [0.204, 5.222, 5.464], [9.85, 6.064, 7.784], [3.669, 1.469, 11.754], [6.85, 1.984, 9.769], [1.744, 9.854, 9.623], [6.724, 6.075, 7.757], [6.522, 6.483, 9.296], [0.001, 4.326, 9.898], [3.659, 3.83, 10.422], [0.518, 4.243, 11.411], [9.876, 7.841, 5.818], [8.093, 5.905, 5.655], [3.573, 6.873, 10.865], [2.8, 4.302, 5.584], [1.184, 4.244, 7.657], [6.901, 4.612, 14.264], [6.115, 1.041, 10.856], [1.465, 6.367, 9.378], [2.22, 1.933, 9.522], [6.763, 3.193, 15.018], [4.798, 4.079, 9.268], [5.798, 5.164, 9.909], [3.598, 0.368, 7.869], [8.024, 10.09, 8.613], [2.001, 6.754, 10.863], [5.724, 7.646, 12.09], [4.524, 2.376, 6.18], [1.084, 0.961, 5.948], [5.212, 10.276, 5.863], [9.383, 9.387, 6.059], [8.54, 8.192, 10.798], [9.685, 4.088, 12.285], [0.397, 10.484, 11.878], [1.238, 4.073, 6.046], [2.177, 0.593, 8.658], [4.113, 4.438, 7.837], [5.442, 0.119, 13.216], [6.049, 7.687, 5.849], [5.496, 7.722, 9.451], [2.629, 0.649, 5.467], [7.9, 9.534, 10.129], [4.91, 0.37, 11.734], [6.734, 9.429, 7.85], [9.28, 9.691, 7.665], [1.032, 0.646, 7.536], [7.836, 3.046, 10.512], [1.52, 2.996, 11.777], [10.073, 8.406, 10.277], [10.432, 10.447, 5.366], [4.257, 4.004, 6.279], [4.307, 9.554, 10.981], [7.13, 4.268, 12.689], [0.789, 9.354, 10.846], [1.536, 8.105, 11.642], [0.467, 5.274, 8.677], [1.909, 9.795, 15.838], [8.499, 8.05, 12.411], [1.551, 0.574, 14.986], [6.55, 6.152, 6.162], [4.185, 10.209, 23.672], [6.651, 8.79, 22.329], [1.635, 10.333, 23.785], [3.383, 9.852, 16.532], [7.576, 7.723, 17.474], [-1.125, 1.541, 21.783], [-0.626, 2.259, 16.532], [9.158, 10.36, 23.828], [8.487, 1.786, 23.475], [0.487, 5.308, 17.242], [-1.07, 8.635, 21.811], [2.713, 5.875, 15.815], [8.254, 5.123, 23.342], [8.774, 1.0, 17.821], [9.269, 0.79, 15.199], [5.447, 9.08, 18.539], [4.424, 6.538, 18.28], [9.261, 5.191, 21.628], [1.746, 6.99, 23.712], [6.675, 4.938, 22.158], [4.142, 5.124, 19.714], [-0.75, 3.449, 23.621], [7.12, 6.816, 23.803], [5.406, 10.394, 22.102], [9.163, 9.059, 18.896], [0.436, 3.149, 15.034], [7.934, 2.817, 19.88], [1.352, 7.083, 16.543], [4.215, 1.734, 21.866], [7.292, 8.407, 19.314], [2.89, 8.672, 23.223], [0.58, 3.445, 22.096], [8.524, 5.815, 16.839], [1.403, 8.699, 21.809], [0.291, 10.396, 22.178], [0.256, 3.407, 20.141], [2.942, 1.486, 23.476], [7.625, 4.733, 20.185], [2.476, 9.782, 19.384], [8.312, 8.465, 23.38], [-0.94, 6.876, 23.684], [4.081, 9.152, 21.345], [1.48, 5.237, 21.868], [8.9, 5.542, 18.888], [4.468, 2.176, 24.483], [3.767, 8.267, 19.368], [0.399, 6.982, 20.07], [7.337, 3.396, 24.184], [5.616, 6.764, 22.285], [0.515, 5.13, 19.228], [6.726, 1.306, 22.754], [4.346, 3.893, 16.812], [3.009, 5.373, 23.377], [5.349, 9.561, 16.55], [8.11, 5.7, 14.666], [7.114, 10.319, 20.201], [4.251, 4.68, 21.798], [2.166, 3.45, 23.546], [0.142, 10.674, 20.139], [6.735, 6.836, 20.438], [8.658, 3.745, 16.92], [4.238, 7.202, 23.659], [1.42, 1.581, 21.954], [0.373, 6.9, 22.114], [4.763, 5.884, 16.319], [5.85, 4.217, 19.37], [4.698, 4.729, 24.163], [1.014, 2.308, 17.588], [8.678, 0.969, 19.793], [5.91, 0.977, 16.476], [0.681, 8.904, 19.204], [5.527, 3.243, 23.244], [8.976, 9.419, 16.584], [6.385, 3.055, 17.288], [6.617, 5.326, 16.918], [0.791, 9.45, 17.12], [2.054, 7.501, 18.327], [3.9, 6.843, 20.824], [6.593, 7.624, 13.954], [5.574, 5.523, 14.417], [2.178, 1.694, 19.572], [7.104, 9.416, 15.293], [1.664, 8.384, 15.007], [2.151, 3.742, 16.379], [8.471, 1.91, 12.831], [2.453, 4.406, 19.027], [5.057, 7.784, 15.674], [10.321, 7.024, 13.533], [0.193, 1.464, 13.494], [-0.662, 7.291, 16.009], [7.054, 1.018, 14.394]]}, "run_times": ["melt and quench of 2 cells with the learned potential PET-MAD, 64 runs (163 atoms): 2,127 to 6,183 s each on 4 vCPUs (AMD EPYC, Intel Xeon).", "r²SCAN relaxation in VASP, 128 runs (163 atoms): 764 to 6,133 s each on 16 vCPUs (AMD EPYC, Intel Xeon).", "HSE06 single point in VASP, 4 runs (163 atoms): 1,410 to 1,821 s each on 16 vCPUs (AMD EPYC, Intel Xeon)."]}